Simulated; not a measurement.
{"formula": "Ca2Au5Si3", "space_group": "Cmc2_1", "property": "electric field gradients and quadrupole couplings", "method": {"name": "r²SCAN", "program": "dft", "known_error": "These runs use's own PAW data, which differ from the ground state's."}, "notes": ["The gradients are for atoms at rest. Vzz is the tensor's principal value of largest size. A coupling is the size of eQVzz/h, for the isotope's tabulated quadrupole moment Q (Stone, IAEA, INDC(NDS)-0833, 2021). A site's number counts its element's sites in the structure's order.", "Spin–orbit coupling is left out, which can move the gradients at and beside Au. In our tests it moved some heavy elements' by next to nothing, and Bi's in Bi₂Se₃ by over half."], "caution": "Some of these results are doubtful; see the notes after them.", "structure": {"cell": {"a": 4.384, "b": 24.742, "c": 7.059}, "sites": [["Ca", "4a", 0, 0.019, 0], ["Ca", "4a", 0, 0.3236, 0.0206], ["Au", "4a", 0, 0.1011, 0.3287], ["Au", "4a", 0, 0.1803, 0.8805], ["Au", "4a", 0, 0.2233, 0.2517], ["Au", "4a", 0, 0.3793, 0.5535], ["Au", "4a", 0, 0.4483, 0.2017], ["Si", "4a", 0, 0.1009, 0.6792], ["Si", "4a", 0, 0.2764, 0.544], ["Si", "4a", 0, 0.4509, 0.8005]], "relaxed_in": "r²SCAN", "starting_structure": "a calculated one from the Alexandria database"}, "values": {"sites": {"Ca1": {"Vzz_1e21_V_per_m2": 0.68, "asymmetry": 0.84, "isotope": "43Ca", "quadrupole_coupling_size_MHz": 0.668, "highest_NQR_line_MHz": 0.132}, "Ca2": {"Vzz_1e21_V_per_m2": 1.44, "asymmetry": 0.66, "isotope": "43Ca", "quadrupole_coupling_size_MHz": 1.42, "highest_NQR_line_MHz": 0.29}, "Au1": {"Vzz_1e21_V_per_m2": 21.0, "asymmetry": 0.15, "Vzz_axis": "at 50° to its shortest bond (to Si)", "isotope": "197Au", "quadrupole_coupling_size_MHz": 278, "highest_NQR_line_MHz": 139}, "Au2": {"Vzz_1e21_V_per_m2": 17.4, "asymmetry": 0.97, "isotope": "197Au", "quadrupole_coupling_size_MHz": 231, "highest_NQR_line_MHz": 132}, "Au3": {"Vzz_1e21_V_per_m2": 25.8, "asymmetry": 0.75, "Vzz_axis": "at 69° to its shortest bond (to Si)", "isotope": "197Au", "quadrupole_coupling_size_MHz": 341, "highest_NQR_line_MHz": 186}, "Au4": {"Vzz_1e21_V_per_m2": -19.7, "asymmetry": 0.26, "Vzz_axis": "at 16° to its shortest bond (to Si)", "isotope": "197Au", "quadrupole_coupling_size_MHz": 261, "highest_NQR_line_MHz": 132}, "Au5": {"Vzz_1e21_V_per_m2": 26.8, "asymmetry": 0.71, "Vzz_axis": "at 90° to its shortest bond (to Si)", "isotope": "197Au", "quadrupole_coupling_size_MHz": 354, "highest_NQR_line_MHz": 191}, "Si1": {"Vzz_1e21_V_per_m2": -2.68, "asymmetry": 0.95}, "Si2": {"Vzz_1e21_V_per_m2": 2.43, "asymmetry": 1.0}, "Si3": {"Vzz_1e21_V_per_m2": 3.59, "asymmetry": 0.04}}}, "ground_state": {"method": "r²SCAN", "program": "dft", "energy_above_hull_meV_per_atom": 77, "magnetic_order": "none"}, "notes_on_the_results": {"notes": ["By Löwdin's projections in the DFT code, Au1's d orbitals hold 9.60 electrons, and dxy + dx²−y² − (dxz + dyz)/2 − dz² is −0.04, with z along the axis of Vzz; Au3's d orbitals hold 9.61 electrons, and dxy + dx²−y² − (dxz + dyz)/2 − dz² is −0.08, with z along the axis of Vzz; Au5's d orbitals hold 9.55 electrons, and dxy + dx²−y² − (dxz + dyz)/2 − dz² is −0.04, with z along the axis of Vzz. These counts move charge from anions to cations, so they compare only between sites with like neighbours, and to about 0.03 electron. A positive imbalance makes Vzz more positive, but uneven p orbitals, which aren't counted, often outweigh it.", "The gradient at Au1, Au2, Au3, Au4 and Au5 is less sure than the known error says. Those of linear gold(I) were 11 to 38% too small, and those of square-planar gold(III) up to 1.9 mm/s off, most of all where the measured one is near zero.", "At Ca1, Ca2, Si1, Si2 and Si3, a coarser mesh of k-points may change the gradient by up to a quarter, or by 0.04 × 10²¹ V/m² where it is small.", "Where the asymmetry is near 1, Vzz's sign and axis say little."]}, "run_times": {"this_property": ["r²SCAN single point with electric field gradients (20 atoms, 560 k-points): 6.7 min on 4 vCPUs (Intel Xeon).", "r²SCAN single point with electric field gradients on a coarser k-mesh as a check (20 atoms, 288 k-points): 2.4 min on 4 vCPUs (Intel Xeon).", "r²SCAN single point (20 atoms, 288 k-points): 37 s on 16 vCPUs (AMD EPYC).", "Together these used 46 vCPU-minutes."]}}